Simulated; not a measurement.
{"formula": "BaPd5Ge2", "space_group": "Immm", "property": "electric field gradients and quadrupole couplings", "method": {"name": "r²SCAN", "program": "our DFT code", "known_error": "In our tests on 74 crystals, 83 quadrupole couplings of various elements lay typically 10% from the measured ones, and within 25% four times in five, though small ones can be far off."}, "notes": ["The gradients are for atoms at rest. Vzz is the tensor's principal value of largest size. A coupling is the size of eQVzz/h, for the isotope's tabulated quadrupole moment Q (Stone, IAEA, INDC(NDS)-0833, 2021). A site's number counts its element's sites in the structure's order."], "caution": "Some of these results are doubtful; see the notes after them.", "values": {"sites": {"Ba": {"Vzz_1e21_V_per_m2": -3.23, "asymmetry": 0.42, "Vzz_axis": "along c", "isotope": "137Ba", "quadrupole_coupling_size_MHz": 18.4, "highest_NQR_line_MHz": 9.49}, "Pd1": {"Vzz_1e21_V_per_m2": 3.3, "asymmetry": 0.4, "isotope": "105Pd", "quadrupole_coupling_size_MHz": 52.6, "highest_NQR_line_MHz": 15.3}, "Pd2": {"Vzz_1e21_V_per_m2": -4.64, "asymmetry": 0.53, "isotope": "105Pd", "quadrupole_coupling_size_MHz": 74.1, "highest_NQR_line_MHz": 21.2}, "Ge": {"Vzz_1e21_V_per_m2": 7.81, "asymmetry": 0.43, "isotope": "73Ge", "quadrupole_coupling_size_MHz": 37.0, "highest_NQR_line_MHz": 6.07}}}, "structure": {"cell": {"a": 4.041, "b": 7.21, "c": 10.24}, "sites": [["Ba", "2a", 0, 0, 0], ["Pd", "2d", 0.5, 0, 0.5], ["Pd", "8l", 0, 0.1907, 0.344], ["Ge", "4j", 0.5, 0, 0.2628]], "relaxed_in": "r²SCAN", "starting_structure": "a calculated one from the Alexandria database"}, "ground_state": {"method": "r²SCAN", "program": "our DFT code", "energy_above_hull_meV_per_atom": 21, "magnetic_order": "none"}, "notes_on_the_results": {"notes": ["The gradient at Pd1 and Pd2 is what is left of large parts that cancel. In our repeats of gradients over 0.3 × 10²¹ V/m² that passed our other checks, our DFT code's and VASP's sizes differed by over a quarter at 3 of 36 sites of Pd and 12 of 55 of Pt.", "At Pd1, Pd2 and Ge, a coarser mesh of k-points may change the gradient by up to a quarter, or by 0.04 × 10²¹ V/m² where it is small.", "The remaining notes are on the crystal's structure and ground state.", "Another structure of this formula, one built by analogy with a form of BaAu₅Ge₂, in space group Pnma, lies 20 meV per atom below the crystal."]}, "run_times": {"this_property": ["Our DFT code, r²SCAN single point with electric field gradients, 2 runs (8 atoms): 16 s (1,536 k-points) and 21 s (2,560 k-points) on 16 vCPUs (AMD EPYC)."]}}